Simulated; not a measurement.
{"formula": "La2Cd2SbPO2", "space_group": "P4mm", "property": "electric field gradients and quadrupole couplings", "method": {"name": "r²SCAN", "program": "dft", "known_error": "In our tests on 74 crystals, 83 quadrupole couplings of various elements lay typically 10% from the measured ones, and within 25% four times in five, though small ones can be far off."}, "notes": ["The gradients are for atoms at rest. Vzz is the tensor's principal value of largest size. A coupling is the size of eQVzz/h, for the isotope's tabulated quadrupole moment Q (Stone, IAEA, INDC(NDS)-0833, 2021). A site's number counts its element's sites in the structure's order.", "Spin–orbit coupling is left out, which can move the gradients at and beside Sb. In our tests it moved some heavy elements' by next to nothing, and Bi's in Bi₂Se₃ by over half.", "The remaining notes are on the crystal's structure and ground state.", "The gap in r²SCAN is typically 20 to 30% too narrow, by our tests.", "With spin–orbit coupling a gap in r²SCAN is usually too narrow, so it needn't be nearer the real one than the gap without."], "caution": "Some of these results are doubtful; see the notes after them.", "structure": {"cell": {"a": 4.263, "c": 9.474}, "sites": [["La", "1a", 0, 0, 0], ["La", "1b", 0.5, 0.5, 0.2401], ["Cd", "2c", 0.5, 0, 0.6474], ["Sb", "1a", 0, 0, 0.4409], ["P", "1b", 0.5, 0.5, 0.8227], ["O", "2c", 0.5, 0, 0.1211]], "relaxed_in": "r²SCAN", "starting_structure": "a calculated one from the Open Quantum Materials Database"}, "values": {"sites": {"La1": {"Vzz_1e21_V_per_m2": 14.2, "asymmetry": 0.0, "isotope": "139La", "quadrupole_coupling_size_MHz": 70.8, "highest_NQR_line_MHz": 15.2}, "La2": {"Vzz_1e21_V_per_m2": 13.0, "asymmetry": 0.0, "isotope": "139La", "quadrupole_coupling_size_MHz": 64.8, "highest_NQR_line_MHz": 13.9}, "Cd": {"Vzz_1e21_V_per_m2": -2.04, "asymmetry": 0.83}, "Sb": {"Vzz_1e21_V_per_m2": 14.8, "asymmetry": 0.0, "Vzz_axis": "along c", "isotope": "121Sb", "quadrupole_coupling_size_MHz": 194, "highest_NQR_line_MHz": 58.1}, "P": {"Vzz_1e21_V_per_m2": 0.43, "asymmetry": 0.0}, "O": {"Vzz_1e21_V_per_m2": 0.36, "asymmetry": 0.11, "isotope": "17O", "quadrupole_coupling_size_MHz": 0.225, "highest_NQR_line_MHz": 0.067}}}, "ground_state": {"method": "r²SCAN", "program": "dft", "energy_above_hull_meV_per_atom": 14, "magnetic_order": "none"}, "notes_on_the_results": {"notes": ["By Löwdin's projections, Sb's p orbital along the axis of Vzz holds 1.39 electrons, and the two across it 1.49 each on average. These counts move charge from anions to cations, so they compare only between sites with like neighbours, and to about 0.03 electron. In our tests an imbalance of under 0.2 electron followed the gradient poorly.", "Where the asymmetry is near 1, Vzz's sign and axis say little."]}, "run_times": {"this_property": ["r²SCAN single point with electric field gradients (8 atoms, 216 k-points): 19 s on 4 vCPUs (Intel Xeon).", "r²SCAN single point (8 atoms, 216 k-points): 28 s on 4 vCPUs (Intel Xeon).", "Together these used 3.1 vCPU-minutes."]}}